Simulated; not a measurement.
{"material": "amorphous SiO₂/largely crystalline HfO₂ with an oxide layer of 75% Nd and 25% Sr", "family": "dipole layers between amorphous silica and largely crystalline hafnia", "design": {"dopant": "Nd", "codopant": "Sr", "share": 25}, "added_cations_1e14_per_cm2": {"Nd": 5.44, "Sr": 1.81}, "method": "Learned potentials made this structure. NEP89 quenched the two films, and PET-MAD relaxed them, and then, with every mass set to 25 u, melted the middle of the stack at 5000 K, held it at 3200 K for 4.5 ps, cooled it to 1400 K in 9 ps and then to 100 K, and relaxed it. r²SCAN in our DFT code at 500 eV (PAW, Γ point, dipole correction) then relaxed it for up to 12 steps, towards 0.12 eV/Å. Atoms tagged 0 stayed where the potentials put them, and those tagged 2 moved as one body. The undoped stacks' and crystalline oxides' values were calculated beforehand in our DFT code, with the same PAW files. A threshold shift is the vacuum step of a blank, which is the same stack with a layer of HfO₂, less this stack's. The learned potential is poor for open 4f shells, so it melted La in place of Nd, and only the DFT relaxation tells the two apart. There Nd is trivalent, with its 4f electrons held in the core, so their levels are left out of the gap.", "check_against_measurements": "This method missed its check: for six elements, differences between mean shifts were 0.32 V off, where 0.25 was allowed and predicting no change gives 0.44. That supports a large change's direction, and not its size. The other quantities are unchecked. No measured shift was compared for Nd. Measured with Sr alone, in other stacks: the most negative of five caps of unknown dose (Kirsch et al., Applied Physics Letters, 2008), whose shifts were 0.25 to 0.6 V in size (Sivasubramani et al., VLSI Symposium 2007).", "limits": "There is no silicon channel, gate metal or fixed charge, and the layer was put at the interface by hand. The potentials have no explicit long-range electrostatics. PET-MAD's energies favour large dipoles more than r²SCAN's do, so it probably exaggerates differences between layers. The slab's free faces can set its gap. The melt's height is fixed by an assumed volume for each oxide, which the added thickness mostly repeats.", "note": "This is one small glass. Its step scatters from glass to glass by 0.6 to 1.2 V, depending on the layer, so only the mean of many is a prediction. A state's shares are as our DFT code divides it among the atoms, and another division would give other shares.", "caution": "Some of these results are doubtful; see the notes after them.", "zero_of_the_shifts": "The blank only adds HfO₂ to HfO₂, which should shift nothing, yet its vacuum step lies 0.26 ± 0.05 V from that of the stack with no layer, for an unknown cause. So the zero of these shifts is unsure by about that much, and those from the blank were mostly more negative than the measured ones.", "threshold_shift_of_all_cells_V": {"mean": -0.916, "standard_error": 0.079, "cells": 127, "mean_from_the_stack_with_no_layer": -0.652}, "r2SCAN": {"vacuum_step_hafnia_less_silica_eV": -1.201, "slab_gap_eV": 4.09, "highest_filled_state_shares": {"Si": 0.04, "O": 0.95, "Hf": 0.0, "Nd": 0.0, "Sr": 0.01}, "lowest_empty_state_shares": {"Si": 0.0, "O": 0.41, "Hf": 0.59, "Nd": 0.01, "Sr": 0.0}, "threshold_shift_V": -0.665, "largest_force_left_eV_per_angstrom": 0.225, "dopants": {"Nd": {"effective_coordination_number": 5.57, "oxygen_bond_angstrom": 2.406, "share_of_its_oxygens_on_Si": 0.69, "share_of_its_oxygens_on_Hf": 0.35}, "Sr": {"effective_coordination_number": 4.95, "oxygen_bond_angstrom": 2.506, "share_of_its_oxygens_on_Si": 0.67, "share_of_its_oxygens_on_Hf": 0.56}}, "Si_O_Si_bridges": 39, "oxygens_on_one_Si": 18, "O_O_bonds": 0}, "structure_from_the_learned_potentials": {"cell_angstrom": [10.5, 10.5, 29.0], "elements": "Si O O O O Si O Si O O O O O O O O Si O O O O Si Si O Si Si Si Si O O O O O O O O O Si O O O Si Si O O O Si O Si Si Si Si O O Si O O O O O O O Si Si O O Si Si O Si O O O O O O O Hf O O O O O O Hf Hf Hf Hf Hf Hf Hf O O Hf Hf Hf Hf Hf Hf Hf Hf Hf Hf O O O O O Hf O O O Hf O O Hf O O O O O O O O O O O O O Hf O O Hf O O O O O Hf O O O O O O O O Nd O Sr Nd Nd Nd Sr O Nd Nd O O O O O O", "tags": "0000011001100101111111111000100010000001101111100111010010010100111111102211121211121211122221211111122122122111212211122212221222112222111221121111111111111111111", "positions_angstrom": [[9.438, 1.567, 7.192], [3.667, 6.087, 7.352], [10.252, 8.343, 5.572], [7.912, 2.169, 7.345], [0.241, 3.894, 8.473], [1.747, 5.456, 11.788], [0.712, 2.568, 13.147], [0.986, 3.529, 7.1], [6.335, 0.138, 7.106], [2.932, 6.495, 12.007], [1.612, 9.548, 14.47], [3.45, 8.221, 8.875], [4.907, 9.695, 5.215], [1.497, 2.033, 10.597], [9.073, 8.654, 8.071], [2.576, 4.008, 11.905], [0.511, 5.485, 14.596], [7.553, 0.684, 10.901], [9.227, 4.358, 10.681], [4.916, 0.413, 14.181], [0.536, 5.494, 12.902], [6.086, 7.574, 10.453], [8.183, 3.712, 11.743], [1.019, 5.539, 10.348], [10.216, 5.008, 9.539], [6.342, 1.71, 7.462], [2.511, 9.424, 8.285], [1.383, 8.343, 5.775], [0.215, 7.145, 14.693], [2.467, 2.821, 7.222], [5.47, 8.047, 7.155], [5.261, 2.635, 6.646], [6.692, 6.595, 11.615], [9.355, 0.16, 6.411], [1.267, 4.969, 6.426], [10.402, 2.577, 6.336], [9.43, 6.233, 8.812], [3.481, 10.419, 5.626], [10.253, 1.352, 8.586], [1.7, 10.221, 9.447], [5.223, 6.522, 9.453], [2.72, 5.62, 6.105], [4.606, 1.651, 13.197], [5.226, 8.726, 11.073], [5.915, 1.762, 9.047], [1.874, 8.045, 16.526], [1.901, 2.507, 12.111], [7.583, 8.795, 5.826], [6.082, 9.27, 6.291], [6.355, 1.742, 10.596], [0.779, 8.51, 15.419], [8.869, 7.692, 9.348], [2.229, 6.995, 5.341], [10.112, 0.376, 11.084], [9.071, 9.065, 6.482], [2.196, 9.582, 5.056], [6.815, 3.305, 10.928], [1.453, 8.596, 7.381], [3.56, 4.339, 5.438], [7.282, 7.947, 9.458], [3.37, 10.364, 7.267], [9.468, 7.879, 10.834], [4.518, 7.212, 8.164], [3.714, 2.834, 6.125], [7.754, 4.679, 12.96], [6.14, 5.572, 15.569], [8.787, 0.745, 11.982], [5.957, 7.14, 15.094], [2.99, 1.516, 12.832], [0.603, 0.866, 9.892], [5.184, 1.461, 11.661], [3.457, 1.497, 5.196], [0.278, 9.836, 21.917], [3.782, 2.062, 22.125], [0.206, 6.176, 18.253], [3.933, 1.01, 18.209], [5.582, 0.725, 20.059], [7.281, 0.589, 23.506], [5.539, 3.474, 20.147], [7.277, 9.835, 21.919], [7.51, 8.856, 18.144], [5.492, 6.006, 19.965], [3.652, 3.593, 18.208], [5.529, 6.996, 23.937], [7.276, 4.884, 19.812], [3.78, 0.588, 23.505], [8.904, 2.278, 18.312], [7.288, 10.126, 19.732], [1.995, 7.457, 18.492], [2.029, 8.427, 22.402], [9.03, 3.18, 22.421], [9.028, 4.554, 23.891], [2.03, 1.739, 23.941], [9.068, 7.377, 18.733], [5.529, 8.426, 22.401], [0.3, 9.958, 19.902], [2.133, 2.22, 18.382], [5.568, 2.259, 18.419], [5.534, 7.468, 18.443], [3.76, 4.895, 19.803], [3.85, 10.145, 19.804], [7.278, 5.846, 23.516], [3.778, 5.846, 23.516], [5.63, 8.701, 20.134], [9.028, 6.995, 23.937], [5.528, 9.8, 23.868], [3.816, 6.238, 18.051], [2.027, 4.554, 23.89], [5.53, 3.178, 22.422], [1.897, 4.984, 15.201], [9.042, 5.964, 20.16], [1.829, 1.511, 16.567], [0.279, 5.845, 23.515], [2.051, 8.677, 20.266], [3.777, 4.586, 21.936], [0.28, 0.589, 23.505], [1.893, 0.678, 19.669], [5.554, 2.827, 16.482], [9.226, 0.687, 19.552], [0.278, 4.587, 21.935], [5.529, 4.554, 23.89], [7.28, 4.588, 21.935], [0.22, 8.685, 18.43], [0.279, 2.064, 22.126], [9.032, 9.799, 23.87], [2.028, 6.995, 23.935], [3.776, 8.784, 18.351], [3.779, 7.31, 22.12], [0.278, 7.309, 22.118], [9.029, 8.425, 22.402], [9.645, 4.79, 15.069], [8.996, 3.435, 20.227], [2.031, 3.178, 22.422], [9.03, 1.738, 23.943], [7.279, 7.309, 22.119], [7.281, 2.064, 22.127], [2.041, 3.442, 20.258], [0.276, 3.192, 18.324], [0.283, 4.73, 19.786], [5.532, 1.738, 23.944], [2.03, 9.801, 23.87], [2.036, 5.956, 19.951], [8.973, 8.708, 20.316], [3.774, 9.834, 21.917], [4.785, 7.027, 13.978], [7.403, 3.619, 18.192], [7.35, 7.826, 14.565], [0.316, 1.183, 14.841], [7.33, 6.346, 18.282], [3.557, 8.86, 12.619], [4.98, 5.216, 12.32], [7.725, 9.872, 15.805], [7.591, 3.738, 15.286], [3.543, 10.066, 16.15], [7.159, 0.984, 18.117], [8.754, 6.996, 12.781], [3.988, 4.503, 15.988], [9.923, 9.34, 15.874], [8.777, 10.453, 13.385], [4.958, 3.181, 13.702], [5.543, 8.092, 16.376], [8.716, 2.341, 12.436], [8.952, 1.847, 16.3]]}, "structure_after_r2SCAN": {"cell_angstrom": [10.5, 10.5, 29.0], "elements": "Si O O O O Si O Si O O O O O O O O Si O O O O Si Si O Si Si Si Si O O O O O O O O O Si O O O Si Si O O O Si O Si Si Si Si O O Si O O O O O O O Si Si O O Si Si O Si O O O O O O O Hf O O O O O O Hf Hf Hf Hf Hf Hf Hf O O Hf Hf Hf Hf Hf Hf Hf Hf Hf Hf O O O O O Hf O O O Hf O O Hf O O O O O O O O O O O O O Hf O O Hf O O O O O Hf O O O O O O O O Nd O Sr Nd Nd Nd Sr O Nd Nd O O O O O O", "tags": "0000011001100101111111111000100010000001101111100111010010010100111111102211121211121211122221211111122122122111212211122212221222112222111221121111111111111111111", "positions_angstrom": [[9.438, 1.567, 7.192], [3.667, 6.087, 7.352], [10.252, 8.343, 5.572], [7.912, 2.169, 7.345], [0.241, 3.894, 8.473], [1.924, 5.459, 11.555], [0.797, 2.678, 12.961], [0.986, 3.529, 7.1], [6.335, 0.138, 7.106], [3.1, 6.509, 11.742], [1.85, 9.487, 13.979], [3.45, 8.221, 8.875], [4.907, 9.695, 5.215], [1.56, 2.033, 10.46], [9.073, 8.654, 8.071], [2.727, 4.002, 11.618], [0.809, 5.475, 14.379], [7.588, 0.66, 10.792], [9.362, 4.435, 10.724], [5.138, 0.548, 13.986], [0.753, 5.459, 12.683], [6.18, 7.56, 10.445], [8.282, 3.67, 11.667], [1.141, 5.622, 10.152], [10.276, 5.05, 9.499], [6.342, 1.71, 7.462], [2.511, 9.424, 8.285], [1.383, 8.343, 5.775], [0.46, 7.13, 14.383], [2.467, 2.821, 7.222], [5.47, 8.047, 7.155], [5.261, 2.635, 6.646], [6.862, 6.513, 11.483], [9.355, 0.16, 6.411], [1.267, 4.969, 6.426], [10.402, 2.577, 6.336], [9.43, 6.233, 8.812], [3.481, 10.419, 5.626], [10.253, 1.352, 8.586], [1.734, 10.179, 9.489], [5.241, 6.531, 9.449], [2.72, 5.62, 6.105], [4.655, 1.719, 13.036], [5.331, 8.694, 11.11], [5.884, 1.775, 9.006], [2.247, 8.021, 16.061], [1.991, 2.556, 11.95], [7.583, 8.795, 5.826], [6.082, 9.27, 6.291], [6.421, 1.753, 10.51], [1.08, 8.491, 15.029], [8.892, 7.697, 9.343], [2.229, 6.995, 5.341], [10.176, 0.342, 11.051], [9.071, 9.065, 6.482], [2.196, 9.582, 5.056], [6.956, 3.3, 10.78], [1.453, 8.596, 7.381], [3.56, 4.339, 5.438], [7.307, 7.971, 9.401], [3.37, 10.364, 7.267], [9.544, 7.907, 10.787], [4.518, 7.212, 8.164], [3.714, 2.834, 6.125], [7.831, 4.592, 12.898], [6.564, 5.547, 15.604], [8.81, 0.698, 11.885], [6.301, 6.963, 14.833], [3.03, 1.506, 12.68], [0.628, 0.864, 9.857], [5.191, 1.552, 11.493], [3.457, 1.497, 5.196], [0.729, 9.691, 21.42], [4.233, 1.918, 21.628], [0.66, 6.033, 17.762], [4.361, 0.88, 17.726], [6.024, 0.57, 19.569], [7.732, 0.445, 23.009], [5.984, 3.33, 19.648], [7.728, 9.691, 21.422], [7.954, 8.705, 17.66], [5.906, 5.855, 19.477], [4.061, 3.47, 17.7], [5.98, 6.852, 23.44], [7.718, 4.751, 19.336], [4.231, 0.444, 23.008], [9.359, 2.14, 17.882], [7.723, 9.972, 19.237], [2.432, 7.328, 18.008], [2.48, 8.282, 21.905], [9.48, 3.036, 21.924], [9.478, 4.41, 23.394], [2.481, 1.595, 23.444], [9.522, 7.229, 18.258], [5.98, 8.282, 21.904], [0.741, 9.82, 19.414], [2.571, 2.078, 17.898], [5.993, 2.125, 17.908], [5.96, 7.316, 17.971], [4.185, 4.748, 19.306], [4.281, 10.016, 19.32], [7.729, 5.702, 23.019], [4.229, 5.702, 23.018], [6.078, 8.547, 19.648], [9.479, 6.851, 23.44], [5.978, 9.656, 23.371], [4.222, 6.115, 17.562], [2.478, 4.41, 23.393], [5.981, 3.034, 21.925], [2.214, 4.994, 14.932], [9.517, 5.808, 19.684], [2.162, 1.313, 16.143], [0.73, 5.701, 23.018], [2.477, 8.534, 19.785], [4.228, 4.442, 21.439], [0.731, 0.445, 23.008], [2.33, 0.537, 19.187], [5.982, 2.729, 16.03], [9.652, 0.53, 19.077], [0.729, 4.443, 21.438], [5.98, 4.41, 23.393], [7.73, 4.444, 21.438], [0.655, 8.548, 17.958], [0.73, 1.92, 21.629], [9.483, 9.654, 23.372], [2.479, 6.851, 23.438], [4.192, 8.642, 17.901], [4.23, 7.166, 21.623], [0.729, 7.165, 21.621], [9.48, 8.281, 21.905], [9.916, 4.865, 14.858], [9.429, 3.284, 19.751], [2.482, 3.034, 21.924], [9.481, 1.594, 23.446], [7.73, 7.165, 21.622], [7.732, 1.92, 21.63], [2.499, 3.296, 19.774], [0.715, 3.06, 17.863], [0.737, 4.603, 19.29], [5.983, 1.594, 23.447], [2.481, 9.657, 23.373], [2.474, 5.822, 19.475], [9.419, 8.557, 19.832], [4.225, 9.69, 21.42], [5.077, 6.514, 13.866], [7.873, 3.499, 17.707], [7.65, 7.661, 14.227], [0.623, 1.062, 14.514], [7.782, 6.23, 17.891], [3.176, 8.988, 11.83], [5.079, 5.166, 12.016], [8.02, 9.761, 15.43], [7.968, 3.694, 15.146], [3.897, 9.908, 15.69], [7.583, 0.832, 17.606], [8.984, 6.711, 12.625], [4.394, 4.498, 15.553], [10.272, 9.358, 15.52], [8.796, 10.417, 13.273], [4.892, 3.289, 13.462], [5.891, 8.102, 15.947], [8.794, 2.288, 12.323], [9.364, 1.818, 15.869]]}, "notes_on_the_results": {"known_limit": "Where our DFT code holds a lanthanide's 4f shell in the core, it uses pslibrary's PAW files with an added f projector. That projector was set by agreement with VASP, so a repeat in VASP isn't wholly independent. "}, "run_times": ["melt and quench of 2 cells with the learned potential PET-MAD, 64 runs (163 atoms): 2,033 to 6,012 s each on 4 vCPUs (AMD EPYC, Intel Xeon).", "r²SCAN relaxation in our DFT code, 127 runs (163 atoms): 137 to 803 s each on 16 vCPUs (AMD EPYC, Intel Xeon).", "HSE06 single point in our DFT code, 4 runs (163 atoms): 498 to 912 s each on 16 vCPUs (AMD EPYC, Intel Xeon)."]}